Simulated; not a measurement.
{"formula": "BaTiNiAs2", "space_group": "I-4m2", "property": "band gap under pressure", "method": {"name": "r²SCAN, from cells of slightly less and more volume with the shape and atoms relaxed, at 0 K", "program": "dft", "known_error": "In our tests of r²SCAN on nine mostly stiff crystals without moments, the gap's dE/d ln V was on average 1.0 eV from the measured one and its dE/dP 7 meV per GPa, though a soft crystal's error per GPa can be many times that."}, "caution": "Some of these results are doubtful; see the notes after them.", "structure": {"cell": {"a": 4.02, "c": 13.472}, "sites": [["Ba", "2a", 0, 0, 0], ["Ti", "2c", 0, 0.5, 0.25], ["Ni", "2d", 0, 0.5, 0.75], ["As", "4e", 0, 0, 0.3561]], "relaxed_in": "r²SCAN", "starting_structure": "a calculated one from the Alexandria database"}, "values": {"gap_slope_with_pressure_meV_per_GPa": -12.2, "gap_slope_with_log_volume_eV": 0.83, "least_direct_gap_slope_with_log_volume_eV": 1.42, "hydrostatic_bulk_modulus_GPa": 68.0}, "ground_state": {"method": "r²SCAN", "program": "dft", "energy_above_hull_meV_per_atom": 0, "band_gap_eV": 0.09, "magnetic_order": "none"}, "notes_on_the_results": {"notes": ["With 1% less and more volume (steps of 0.01 in ln V), and the shape and atoms relaxed, the pressure changes by +0.69 and −0.67 GPa, which is a bulk modulus of 68.0 GPa. Each 1% of volume changes a by 0.29% and c by 0.42%.", "The r²SCAN gap changes by −8 meV when squeezed and by +8 meV when stretched, so dE/d ln V is 0.83 eV and dE/dP is −12.2 meV per GPa.", "The least direct gap changes by −14 meV when squeezed and by +14 meV when stretched, so its dE/d ln V is 1.42 eV and its dE/dP is −20.9 meV per GPa.", "A slope of under 1 eV in the volume is within the method's error, so even its sign is unsure.", "The remaining notes are on the crystal's structure and ground state.", "In r²SCAN, a gap as narrow as this crystal's is often half the real one, or less."]}, "run_times": {"this_property": ["r²SCAN relaxation in a fixed cell, 5 runs (5 atoms, 800 k-points): from 20 s (1 step) to 37 s (3 steps) on 4 vCPUs (AMD EPYC), summing to 2.3 min.", "r²SCAN single point with band energies, 3 runs (5 atoms, 400 k-points, bands at 186 k-points): 25 to 27 s each on 4 vCPUs (AMD EPYC), summing to 78 s.", "Together these used 14 vCPU-minutes."]}}